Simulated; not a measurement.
{"formula": "SiSeS", "space_group": "C2/m", "property": "effective masses", "method": {"name": "r²SCAN+rVV10 without spin–orbit coupling or phonons, as the bare bands' conductivity masses, averaged over each edge's carriers at 300 K", "program": "The DFT code and BoltzTraP2 26.3.1", "known_error": "In our tests against HSE06 with spin–orbit coupling, r²SCAN's mean masses were 8% off for the electrons of 12 semiconductors and 13% off for the holes of nine, which were mostly too light."}, "notes": ["A carrier's mass is the harmonic mean over directions.", "The distance to the next band is the least at one k-point, among the states within 0.1 eV of the edge.", "Coordinates of k are in the reciprocal axes of the conventional cell.", "The remaining notes are on the crystal's structure and ground state.", "The gap in r²SCAN+rVV10 is typically 20 to 30% too narrow, by our tests."], "values": {"electron_mass_mₑ": 0.87, "electron_masses_by_direction_mₑ": {"at 17° from the normal to the ab plane": 0.53, "at 17° from a": 0.84, "along b": 2.6}, "electron_density_of_states_mass_mₑ": 1.5, "effective_density_of_conduction_states_at_300_K_per_cm3": 4.6e+19, "conduction_bottom_at": "near k = (1, 0.14, 0)", "distance_to_the_next_conduction_band_eV": 1.15, "hole_mass_mₑ": 1.6, "hole_masses_by_direction_mₑ": {"at 4° from c": 1.2, "along b": 1.3, "at 4° from the normal to the bc plane": 4.5}, "hole_density_of_states_mass_mₑ": 2.7, "effective_density_of_valence_states_at_300_K_per_cm3": 1.1e+20, "valence_top_at": "near k = (0.46, 0, −0.57)", "distance_to_the_next_valence_band_eV": 0.71}, "structure": {"cell": {"a": 11.302, "b": 5.684, "c": 5.684, "beta": 120.36}, "sites": [["Si", "4g", 0, 0.2438, 0], ["Se", "4i", 0.3733, 0, 0.6543], ["S", "4i", 0.1136, 0, 0.9043]], "relaxed_in": "r²SCAN+rVV10", "starting_structure": "a calculated one from the Open Quantum Materials Database"}, "ground_state": {"method": "r²SCAN+rVV10", "program": "dft", "energy_above_hull_meV_per_atom": 15, "magnetic_order": "none"}, "run_times": {"this_property": ["r²SCAN+rVV10 single point with band energies, 2 runs (6 atoms, 60 k-points): 5 s (bands at 2 k-points) and 14 s (bands at 88 k-points) on 4 vCPUs.", "r²SCAN+rVV10 single point with band energies, 4 runs (6 atoms, 60 k-points): from 5 s (bands at 278 k-points) to 7 s (bands at 320 k-points) on 16 vCPUs (AMD EPYC), summing to 24 s.", "BoltzTraP2, band interpolation and Boltzmann transport (6 atoms, 2 bands, 585 irreducible k-points): 8 s on 4 vCPUs (AMD EPYC).", "Together these used 8.2 vCPU-minutes."]}}